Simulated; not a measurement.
{"formula": "CaTiN2", "space_group": "Pmmn", "property": "pair of antisites", "of": {"defect": "Ca and Ti on each other's sites", "charge": 0}, "method": {"name": "r²SCAN supercell, relaxed in a fixed cell", "program": "dft", "known_error": "It wasn't checked against measurement; in our tests larger cells changed it by up to 0.52 eV, and may change it by more where the two atoms aren't neighbours or leave their sites."}, "notes": ["Two nearby atoms of unlike elements, from among Ca and Ti, were exchanged in a supercell of 64 atoms that repeats every 10.5 Å, and all atoms were relaxed in the fixed cell.", "Only the neutral defect was calculated, though in a crystal with a gap a charged one may cost less."], "values": {"energy_to_exchange_two_nearby_atoms_eV": 3.04}, "structure": {"origin_choice": 2, "cell": {"a": 3.633, "b": 3.905, "c": 7.53}, "sites": [["Ca", "2a", 0.25, 0.25, 0.1503], ["Ti", "2a", 0.25, 0.25, 0.5926], ["N", "2a", 0.25, 0.25, 0.8362], ["N", "2b", 0.25, 0.75, 0.5248]], "relaxed_in": "r²SCAN", "starting_structure": "a measured one from the Crystallography Open Database"}, "ground_state": {"method": "r²SCAN", "program": "dft", "energy_above_hull_meV_per_atom": 0, "magnetic_order": "none"}, "notes_on_the_results": {"notes": ["The cheapest pair is Ca–Ti (3.30 Å), whose exchange takes 3.04 eV.", "The mean distance to the atoms that were nearest to each site goes from 2.37 to 1.92 Å with Ti on Ca's site (1 N) and from 1.98 to 2.28 Å with Ca on Ti's site (5 N). The distances that shorten by 0.4 Å or more, to under 3.6 Å, are 1 N–Ti from 2.67 to 1.82 Å, 1 N–Ti from 2.37 to 1.92 Å, 2 N–Ti from 2.67 to 2.15 Å, 1 Ca–N from 3.43 to 2.86 Å, 1 Ca–N from 3.43 to 3.01 Å, 2 N–N from 3.63 to 2.97 Å and 3 more, which may include new bonds. In all, 1 Ti and 1 N move by 0.6 to 0.7 Å.", "The crystal's gap in r²SCAN is 1.09 eV, and the swap leaves no level deep in it, and no free electrons or holes.", "One Ca lies 6.1 Å away, about as far as the supercell reaches, yet its bond to one N, which is 4.1 Å from the defect, goes from 2.67 to 2.86 Å. So the distortion may be that of the defect and its copies together, and a lone one's may differ. A learned potential (PET-OMat) gave DFT its first guess, and found no other low minimum by pushing the atoms around this pair, leaving aside any in which it goes back. A further pair was relaxed only with that potential, which puts Ca–Ti (3.33 Å) higher, though it can misrank them.", "The remaining notes are on the crystal's structure and ground state.", "At its size, the gap in r²SCAN is typically 20 to 40% too narrow, by our tests, and can be under half the real one."]}, "run_times": {"this_property": ["The learned potential PET-OMat, relaxations of a supercell with an antisite pair (64 atoms, 2 defect positions): 52 s on 16 vCPUs (AMD EPYC).", "r²SCAN relaxation in a fixed cell, 2 runs (64 atoms, 2×2×2 k-mesh, 5 steps): 25 to 27 s each on 16 vCPUs (AMD EPYC).", "r²SCAN single point, 3 runs (64 atoms): from 25 s (16 k-points) to 26 s (2×2×2 k-mesh, spin-polarised) on 16 vCPUs (AMD EPYC), summing to 77 s.", "r²SCAN single point, 2 runs (8 atoms): 6 s (128 k-points) and 6 s (64 k-points) on 4 vCPUs (AMD EPYC).", "Together these used 49 vCPU-minutes.", "Its runs, timed or not, include those on the perfect crystal."]}}